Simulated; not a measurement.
{"material": "amorphous B₆₀N₄₀ at 2.316 g/cm³", "nominal_atomic_percent": {"B": 60.0, "N": 40.0}, "how_its_cells_were_made": "Learned potentials (NEPs) cooled 6 melts of about 100 atoms (starting temperature 3800 to 4200 K) at 8.5 to 150 K/ps, at the stated density. Of several coolings of each, the amorphous one of lowest energy was annealed by the learned potential PET-MAD. The amorphous ones were 3 from NEP89. VASP, in r²SCAN+rVV10 without spin, then relaxed each glass's atoms at 0 K. Springs hindered gas molecules from forming while it was hot. The density is an input. So fast a quench leaves far more dangling bonds than a real film has, and the composition may really crystallise or unmix.", "cell": "Number 2 of 3. One cell's values scatter about the glass's.", "atoms_in_the_cell": {"B": 60, "N": 40}, "structure": {"method": "A learned potential's quench, last relaxed in r²SCAN+rVV10 by our DFT code.", "cubic_cell_side_angstrom": 9.534, "positions_angstrom": {"B": [[7.89, 8.69, 9.37], [1.16, 1.67, 0.72], [6.45, 9.5, 2.81], [7.18, 7.24, 0.79], [8.88, 4.81, 5.74], [5.87, 0.86, 0.56], [8.17, 3.88, 7.32], [8.43, 4.12, 2.27], [3.19, 6.94, 1.0], [4.01, 4.5, 4.74], [4.45, 9.0, 1.04], [7.74, 3.98, 9.45], [2.93, 0.23, 6.5], [1.81, 3.55, 8.43], [6.41, 3.02, 9.12], [7.68, 1.76, 8.68], [7.82, 6.04, 4.94], [8.89, 7.8, 6.43], [8.87, 7.71, 1.0], [0.32, 9.4, 2.69], [4.49, 3.04, 1.09], [3.42, 8.02, 6.5], [4.21, 1.13, 2.8], [2.38, 2.65, 2.37], [6.4, 4.45, 3.73], [7.45, 8.59, 4.75], [7.61, 0.75, 5.27], [4.84, 6.2, 1.38], [3.05, 1.52, 8.54], [3.65, 9.1, 4.99], [5.72, 2.76, 5.3], [8.28, 0.97, 1.46], [6.58, 2.74, 7.44], [9.53, 5.15, 7.56], [1.17, 7.06, 2.53], [4.87, 6.52, 8.32], [8.26, 7.98, 7.89], [8.42, 6.11, 0.38], [6.67, 4.49, 8.14], [7.21, 6.77, 8.68], [3.58, 5.61, 2.37], [7.21, 2.16, 3.47], [8.98, 2.89, 8.68], [8.87, 6.48, 8.23], [0.53, 0.82, 5.41], [3.96, 4.65, 0.9], [3.9, 3.27, 6.96], [0.01, 7.94, 9.0], [1.74, 8.2, 7.18], [2.53, 1.59, 4.58], [0.95, 8.17, 4.69], [0.84, 3.56, 3.91], [1.2, 3.55, 1.48], [2.32, 4.79, 1.31], [1.77, 4.28, 6.16], [2.9, 6.72, 4.27], [2.24, 9.02, 0.04], [4.52, 9.04, 8.18], [6.46, 6.99, 3.11], [8.34, 2.14, 7.12]], "N": [[5.16, 9.3, 9.42], [0.63, 4.24, 5.21], [8.05, 7.42, 5.31], [4.42, 7.74, 7.59], [5.54, 2.33, 0.46], [2.03, 6.2, 1.59], [3.05, 2.9, 8.13], [6.81, 5.85, 3.91], [5.24, 0.29, 2.05], [3.23, 4.07, 5.93], [3.71, 0.57, 7.66], [0.77, 2.96, 9.45], [0.51, 9.45, 4.14], [3.47, 5.48, 3.82], [0.76, 8.01, 6.15], [3.73, 2.27, 2.1], [5.29, 3.88, 4.47], [0.22, 3.83, 2.63], [7.5, 1.0, 2.67], [3.62, 0.72, 4.06], [1.39, 8.31, 8.59], [0.2, 8.04, 2.14], [1.32, 4.56, 7.54], [8.81, 1.26, 5.99], [3.13, 8.4, 0.99], [8.25, 4.77, 0.95], [4.12, 6.12, 0.04], [6.12, 5.82, 8.04], [2.23, 0.96, 0.03], [6.67, 1.82, 4.78], [7.32, 3.56, 3.07], [3.63, 7.71, 5.03], [6.07, 6.86, 1.71], [1.93, 2.6, 3.75], [7.46, 0.66, 0.19], [0.16, 0.96, 1.6], [5.28, 2.74, 6.68], [1.92, 1.16, 5.84], [1.58, 7.14, 3.88], [6.68, 8.34, 3.57]]}}, "density": {"method": "It's an input.", "g_per_cm3": 2.32}, "pressure": {"method": "The static pressure at that density, in r²SCAN+rVV10 by our DFT code.", "known_error": "It was within 1.5 GPa of VASP's in 19 films. It depends on the quench, and isn't a prediction of a deposited film's stress.", "gpa": -1.9}, "thermal_conductivity": {"method": "Calculated by the harmonic theory of Allen and Feldman, in r²SCAN+rVV10 without spin, by our plane-wave PAW DFT code. That relaxed the cell's atoms again at its volume, to 0.003 eV/Å, and found its force constants by perturbation theory, at 500 eV and the k-point (¼, ¼, ¼). They were interpolated to 4×4×4 wavevectors, with the long-ranged forces of the Born charges. A mode's diffusivity sums its couplings to the others by the heat flux, and we gave that sum's delta function a Gaussian's standard deviation of 2.3 meV, which is four spacings of the lower half of the modes. The modes have Bose–Einstein statistics, and the structure is frozen at every temperature. Anharmonicity, the long free paths of sound waves, any electrons' heat and a film's interfaces are left out.", "known_error": "It failed its check, and can read far too low. For 17 films of silicon nitride, silicon and carbon at room temperature, it gave a median 0.7 of the measured value, and 0.4 to 1.0 for eight in ten. It told them apart no better than one constant does. Hydrogenated silicon came out at a third of the measured value, and a bulk diamond-like carbon at under a tenth. Three carbon films read 0.8 to 1.5 at room temperature, and 0.4 to 0.9 at 100 K.", "cautions": ["Some of these results are doubtful; see the notes after them."], "at_300_k_w_per_m_k": 1.59, "along_x_y_and_z_at_300_k_w_per_m_k": [1.55, 1.61, 1.63], "by_temperature_w_per_m_k": {"100 K": 0.451, "150 K": 0.786, "200 K": 1.1, "250 K": 1.37, "300 K": 1.59, "400 K": 1.92, "500 K": 2.14, "600 K": 2.29}, "notes_on_the_results": {"cautions": ["In this cell, halving or doubling the Gaussian changes the value at 100 K by 19%."]}}, "dielectric_response": {"method": "Perturbation theory in r²SCAN+rVV10 by our DFT code, on a shifted 2×2×2 mesh, with the ions' part from the harmonic modes at Γ. One soft mode can dominate that part in a cell.", "known_error": "These weren't checked against measurements, and defect levels in a quenched cell's gap can inflate them. In 16 cells the electronic constant was a median 7% above that of a method in VASP, and the static one 11%.", "electronic_dielectric_constant": 6.1, "static_dielectric_constant": 8.96, "mean_born_charges_e": {"B": 1.5, "N": -2.25}}, "notes_on_the_results": {"remarks": ["3 of the 6 melts ended with crystallites or stacked layers, and are left out."]}, "run_times": ["r²SCAN+rVV10 relaxation, perturbation theory with a field and Allen–Feldman sums in our DFT code (100 atoms): 402 s on 16 vCPUs (AMD EPYC)."]}